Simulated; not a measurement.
{"formula": "K2ZnBr4", "space_group": "P2_1", "property": "orbital make-up of the electronic states", "method": {"name": "r²SCAN+rVV10, with Löwdin's projections of the states", "program": "our DFT code", "known_error": "In our tests on 61 crystals, our DFT code and VASP agreed within 0.05 eV on a centre and 1 point on a share nine times in ten, but another choice of orbitals often changes a share by 10 to 60% of itself, and typically moves a centre by 0.1 eV, or by 0.3 for an early metal's d and 0.7 for a metal's p."}, "notes": ["Our DFT code projects the states on free atoms' orbitals, made orthogonal by Löwdin's method, and our own script averages over energy, so counts and shares are approximate.", "A shell's centre is the mean energy of the middle 80% of its filled states, over all its element's atoms, and its marks are the means around their 10% and 90% points. Its count includes its share of the bonds, so a formally empty shell has one too.", "In our tests against measurement (in arXiv:1505.05245 and arXiv:2007.11150), r²SCAN put the d states of Zn and Cd 1.6 to 3.2 eV too high.", "Energies are from the valence-band top, and states are counted down to −17 eV. A shell may have gaps between its marks, so its centre is a mean and needn't be a level. Weight in a distant band can pull a mark far out, and the centre too.", "The shares of the highest filled and the lowest empty state are means over any states that are degenerate with them. Those within 0.3 eV can differ, since a flatter band nearby can outweigh that state.", "These states are calculated without spin–orbit coupling, which would split Br 4p.", "The remaining notes are on the crystal's structure and ground state.", "The gap of a halide in r²SCAN+rVV10 is typically 25 to 35% too narrow, by our tests."], "caution": "Some of these results are doubtful; see the notes after them.", "structure": {"cell": {"a": 7.167, "b": 7.399, "c": 8.934, "beta": 108.71}, "sites": [["K", "2a", 0.2124, 0, 0.05], ["K", "2a", 0.2704, -0.0021, 0.571], ["Zn", "2a", 0.2189, 0.5308, 0.7961], ["Br", "2a", 0.0181, 0.2634, 0.7427], ["Br", "2a", 0.0241, 0.2702, 0.2703], ["Br", "2a", 0.4006, 0.5582, 0.073], ["Br", "2a", 0.419, 0.5506, 0.6272]], "relaxed_in": "r²SCAN+rVV10", "starting_structure": "a measured one from the Crystallography Open Database"}, "values": {"filled_shells": {"K 3p": {"electrons_per_atom": 6.0, "centre_eV": -11.95, "lower_mark_eV": -12.1, "upper_mark_eV": -11.8}, "Zn 3d": {"electrons_per_atom": 10.0, "centre_eV": -5.31, "lower_mark_eV": -5.4, "upper_mark_eV": -4.7}, "Br 4p": {"electrons_per_atom": 5.7, "centre_eV": -1.15, "lower_mark_eV": -2.8, "upper_mark_eV": -0.4}}, "shares_within_0.3_eV_of_the_valence_band_top_percent": {"Br 4p": 96, "Zn 3d": 3, "the rest": 1}, "shares_within_0.3_eV_of_the_conduction_band_bottom_percent": {"Br 4p": 14, "the rest": 86}, "shares_of_the_highest_filled_state_percent": {"Br 4p": 96, "Zn 3d": 3, "the rest": 1}, "shares_of_the_lowest_empty_state_percent": {"Br 4p": 10, "the rest": 89}}, "ground_state": {"method": "r²SCAN+rVV10", "program": "our DFT code", "energy_above_hull_meV_per_atom": 0, "magnetic_order": "none"}, "notes_on_the_results": {"notes": ["The highest energy at which K 3p holds most of the states is −11.75 eV, and the next band begins 6.35 eV above that.", "The rest of the states lies in shells that aren't named, such as most elements' outer s, or in no orbital, as between the atoms. At the conduction-band bottom it is so large that the named shells are a poor description. Most metals' empty p shells aren't projected on, so their neighbours' counts and shares take in part of that weight."]}, "run_times": {"this_property": ["Our DFT code, r²SCAN+rVV10 single point with density of states (14 atoms, 48 k-points, 448-point k-mesh for the density of states): 63 s on 16 vCPUs (AMD EPYC)."]}}